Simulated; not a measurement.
{"property": "binding energies and charge levels of a defect pair", "host": "wurtzite AlN", "formula": "AlN", "space_group": "P6_3mc", "defect": "O on a site of N next to S on a site of N", "symbol": "O_N–S_N", "method": "The defects' values and the gaps are calculated by DFT, and not measured. The main ones are the hybrid HSE06's, with PBE0's and r²SCAN's beside them where those were obtained. The program is the DFT code, a plane-wave PAW code, at 420 eV, with one mean-value k-point in each supercell. In every functional the cell is held at r²SCAN's lattice, and the host's sites and the distances between them are r²SCAN's. At each charge r²SCAN relaxed many starts in the small cell (sites, bonds made or broken, spins and random moves), and the best of those in the main cell. HSE06 then relaxed the best few at the charges that might be stable, with further starts where a carrier might settle on one atom. PBE0, whose gap is wider, relaxed HSE06's lowest states again. Charged cells have Kumagai and Oba's correction (Phys. Rev. B 89, 195205), by our own code, with the static permittivity. Band edges are the perfect crystal's in the same functional, a hybrid's from a coarse mesh plus r²SCAN's change to a fine one, and they aren't shifted to the measured gap. As a check of the size, r²SCAN's lowest structures were relaxed again in the large cell. There is no spin–orbit coupling, dispersion term or vibrational energy. Each run's spin is collinear and fixed. Open shells with no net spin were tried only on dangling bonds in a covalent crystal, or where some moments had turned over by themselves. Holes on separate anions were mostly tried only with parallel spins, so their net spin is undecided.", "known_error": "Against 60 measured levels of pairs, most of them in Si and none a deep one in an oxide, this method's HSE06 missed by 0.09 eV on average and by at most 0.42, so close levels or spins may be in the wrong order, and 14 of the 60 came out metastable or at or beyond a band's edge. Against 18 measured binding energies HSE06 missed by 0.21 eV on average and by at most 0.74, nearly always binding too strongly. Other functionals' values weren't checked against measurements. Levels in wide-gap oxides and nitrides are probably less sure, since they move with the share of exact exchange. The large cell moved about 95% of r²SCAN's levels and bindings by 0.09 eV or less, though it tends to move a layered host's further. Searching 61 defects again, with three times the random moves, found a lower state in HSE06 for 5 of them, by 0.2 to 0.5 eV, and at 7 of 183 stable charges.", "definitions": "The two parts are nearest neighbours of their kinds of site, and an interstitial lies beside its partner or on an atom beside it. A binding energy is the separate parts' energy less the pair's, so it's positive where they attract. At a fixed charge the parts share it in the cheapest way that their counted states allow, which may leave a hole (h⁺) or an electron (e⁻) to the crystal. At a given Fermi level each has its own stable charge, and electrons come and go at that level. A neutral defect is the lowest of its neutral state and its charged ones with their carriers given to the crystal, at the band's edge or self-trapped. Each charge has the lowest sites, shape and spin that were found for it, so a level may join states on unlike sites. Levels are thermodynamic. Stable charges, structures and unlabelled values are HSE06's. A level at or just beyond an edge is of a localised state, and may lie inside the real gap, above all where HSE06's is too narrow. Another functional's values are for the same charges, from its own valence band, and may lie outside its own gap. They're left out where no such state was obtained in it, or its lowest isn't counted. A state isn't counted if a carrier has over 30% of its weight spread on the far half of the atoms, so shallow, hydrogen-like levels are missing, and such a donor or acceptor shows as charged across the gap. Nor is one in which the host breaks down at an extreme charge, by joining its anions with more holes than the parts bring or by further atoms leaving their sites, though most that have a milder charge's shape do count, as do most pairs with v_O at +2. Such states weren't searched in full. A state's energy is its cell's less the perfect cell's, with its electrons exchanged at the valence band's top and no reservoir for its atoms. Its nearest atoms are in Å from its middle. An atom's moment is the spin in its share of the cell, which can be a neighbour's dangling bond's. A small v is a vacancy.", "notes_with_values_in_HSE06_unless_they_name_another_method": [], "band_gap_eV": {"HSE06": 5.6, "PBE0": 6.32, "r2SCAN": 4.88}, "binding_energies": {"at_fixed_charge": [{"reaction": "O_N(+1) + S_N(+1) → O_N–S_N(+2)", "binding_eV": {"HSE06": -0.46, "PBE0": -0.46, "r2SCAN": -0.46, "r2SCAN_in_the_large_cell": -0.44}}, {"reaction": "O_N(-1) + S_N(+1) → O_N–S_N(0)", "binding_eV": {"HSE06": 1.23, "PBE0": 1.23, "r2SCAN": 1.24, "r2SCAN_in_the_large_cell": 1.21}}], "by_fermi_level_in_HSE06": [{"fermi_level": "the valence band's top", "reaction": "O_N(+1) + S_N(+1) → O_N–S_N(+2)", "binding_eV": {"HSE06": -0.46}}, {"fermi_level": "mid-gap", "reaction": "O_N(+1) + S_N(+1) → O_N–S_N(+2)", "binding_eV": {"HSE06": -0.46}}, {"fermi_level": "the conduction band's bottom", "reaction": "O_N(-1) + S_N(0) → O_N–S_N(0) + e⁻", "binding_eV": {"HSE06": 0.93}}], "between_neutral_defects_in_HSE06": {"binding_eV": {"HSE06": 1.55}, "with_their_carriers_in_the_crystal": []}, "further_apart_in_r2SCAN": {"charge": 2, "about": "Some pairings beyond nearest neighbours, on the nearest pair's kinds of site, each relaxed once at its spin, with no search. A negative energy means that it's bound more strongly.", "pairings": [{"sites_apart_Å": 4.37, "energy_above_the_nearest_pair_eV": {"r2SCAN": -0.11}}, {"sites_apart_Å": 4.37, "energy_above_the_nearest_pair_eV": {"r2SCAN": -0.08}}, {"sites_apart_Å": 4.37, "energy_above_the_nearest_pair_eV": {"r2SCAN": -0.06}}]}}, "stable_charges_in_HSE06": [2, 0], "charge_transition_levels": [{"transition": "(+2/0)", "above_valence_band_eV": {"HSE06": 4.3, "PBE0": 4.67, "r2SCAN": 3.76, "r2SCAN_in_the_large_cell": 3.79}, "below_conduction_band_in_HSE06_eV": 1.3}], "levels_of_metastable_charges_between": [{"transition": "(+2/+1)", "above_valence_band_eV": {"HSE06": 4.3, "PBE0": 4.68, "r2SCAN": 3.68, "r2SCAN_in_the_large_cell": 3.72}, "below_conduction_band_in_HSE06_eV": 1.29}, {"transition": "(+1/0)", "above_valence_band_eV": {"HSE06": 4.29, "PBE0": 4.67, "r2SCAN": 3.85, "r2SCAN_in_the_large_cell": 3.87}, "below_conduction_band_in_HSE06_eV": 1.31}], "levels_at_or_just_beyond_an_edge_in_HSE06": [{"transition": "(0/-1)", "above_valence_band_eV": {"HSE06": 5.76, "PBE0": 6.14, "r2SCAN": 5.12, "r2SCAN_in_the_large_cell": 5.08}, "below_conduction_band_in_HSE06_eV": -0.16, "below_conduction_band_in_PBE0_eV": 0.18}], "parts_alone": {"O_N": {"stable_charges_in_HSE06": [1, -1], "charge_transition_levels": [{"transition": "(+1/-1)", "above_valence_band_eV": {"HSE06": 5.14, "PBE0": 5.52, "r2SCAN": 4.61, "r2SCAN_in_the_large_cell": 4.62}, "below_conduction_band_in_HSE06_eV": 0.46}], "levels_of_metastable_charges_between": [{"transition": "(+1/0)", "above_valence_band_eV": {"HSE06": 5.31, "PBE0": 5.69, "r2SCAN": 4.69, "r2SCAN_in_the_large_cell": 4.69}, "below_conduction_band_in_HSE06_eV": 0.29}, {"transition": "(0/-1)", "above_valence_band_eV": {"HSE06": 4.97, "PBE0": 5.35, "r2SCAN": 4.53, "r2SCAN_in_the_large_cell": 4.54}, "below_conduction_band_in_HSE06_eV": 0.62}]}, "S_N": {"stable_charges_in_HSE06": [1, 0], "charge_transition_levels": [{"transition": "(+1/0)", "above_valence_band_eV": {"HSE06": 5.29, "PBE0": 5.67, "r2SCAN": 4.65, "r2SCAN_in_the_large_cell": 4.67}, "below_conduction_band_in_HSE06_eV": 0.3}], "levels_at_or_just_beyond_an_edge_in_HSE06": [{"transition": "(0/-1)", "above_valence_band_eV": {"HSE06": 5.71, "PBE0": 6.09, "r2SCAN": 5.27, "r2SCAN_in_the_large_cell": 5.22}, "below_conduction_band_in_HSE06_eV": -0.11, "below_conduction_band_in_PBE0_eV": 0.24}]}}, "states": [{"method": "HSE06", "charge": 2, "stable_for_fermi_levels_eV": [0.0, 4.3], "net_spin_μB": 0, "structure": "One O lies on a 4-fold site of N, with 4 Al at 1.89 to 1.97 Å. One S lies on a 4-fold site of N, with 4 Al at 2.21 to 2.26 Å. Those two atoms are 3.06 Å apart.", "energy_eV": {"HSE06": -704.571}, "of_which_Kumagai_Oba_correction_eV": 0.94, "nearest_atoms": ["O 0.00 0.90 -1.24", "S 0.00 -0.90 1.24", "Al 0.00 -0.98 -1.02", "Al 0.00 0.92 -3.20", "Al 1.61 1.80 -0.55", "Al -1.61 1.80 -0.55", "Al 0.00 1.15 2.06", "Al 1.79 -1.96 2.03", "Al -1.79 -1.96 2.03"], "next_state_found": {"method": "HSE06", "higher_by_eV": {"HSE06": 0.06}, "net_spin_μB": 0, "structure": "One O lies on a 4-fold site of N, with 4 Al at 1.88 to 2.01 Å. One S lies on a 4-fold site of N, with 4 Al at 2.19 to 2.27 Å. Those two atoms are 3.13 Å apart."}}, {"method": "HSE06", "charge": 1, "stable_for_fermi_levels_eV": null, "net_spin_μB": 1, "structure": "One O lies on a 4-fold site of N, with 4 Al at 1.87 to 2.04 Å. One S lies on a 4-fold site of N, with 4 Al at 2.22 to 2.28 Å. Those two atoms are 3.04 Å apart. Its largest moments, in μB, are 0.31 on Al, 0.17 on Al and 0.10 on O.", "energy_eV": {"HSE06": -700.266}, "of_which_Kumagai_Oba_correction_eV": 0.275}, {"method": "HSE06", "charge": 0, "stable_for_fermi_levels_eV": [4.3, 5.6], "net_spin_μB": 0, "structure": "One O lies 0.71 Å from a 4-fold site of N, with 3 Al at 1.76 to 1.89 Å. One S lies on a 4-fold site of N, with 4 Al at 2.19 to 2.37 Å and 1 O at 2.70 Å. Those two atoms are 2.70 Å apart. Of the host's other atoms, these have drawn together: Al–Al from 3.11 to 2.54 Å.", "energy_eV": {"HSE06": -695.977}, "of_which_Kumagai_Oba_correction_eV": 0, "nearest_atoms": ["O -1.32 -0.24 -0.20", "S 1.32 0.24 0.20", "Al -1.68 0.11 -1.88", "Al -1.69 -1.71 0.74", "Al -0.74 1.19 0.89", "Al 3.16 1.21 0.88", "Al 1.37 -1.87 0.86", "Al 1.37 0.18 -2.04"], "next_state_found": {"method": "HSE06", "higher_by_eV": {"HSE06": 0.05}, "net_spin_μB": 0, "structure": "One O lies 0.70 Å from a 4-fold site of N, with 3 Al at 1.76 to 1.88 Å. One S lies on a 4-fold site of N, with 4 Al at 2.19 to 2.36 Å and 1 O at 2.71 Å. Those two atoms are 2.71 Å apart. Of the host's other atoms, these have drawn together: Al–Al from 3.11 to 2.55 Å."}}, {"method": "HSE06", "charge": -1, "stable_for_fermi_levels_eV": null, "net_spin_μB": 1, "structure": "One O lies 0.84 Å from a 4-fold site of N, with 3 Al at 1.74 to 1.88 Å. One S lies on a 4-fold site of N, with 4 Al at 2.17 to 2.37 Å and 1 O at 2.62 Å. Those two atoms are 2.62 Å apart. Of the host's other atoms, these have drawn together: Al–Al from 3.11 to 2.52 Å. Its largest moments, in μB, are 0.18 on Al and 0.12 on Al.", "energy_eV": {"HSE06": -690.22}, "of_which_Kumagai_Oba_correction_eV": 0.128}, {"method": "HSE06", "charge": -2, "stable_for_fermi_levels_eV": null, "net_spin_μB": 0, "structure": "One O lies 0.87 Å from a 4-fold site of N, with 3 Al at 1.72 to 1.90 Å. One S lies on a 4-fold site of N, with 4 Al at 2.17 to 2.40 Å and 1 O at 2.60 Å. Those two atoms are 2.60 Å apart. Of the host's other atoms, these have drawn together: Al–Al from 3.11 to 2.58 Å and Al–Al from 3.11 to 2.46 Å.", "energy_eV": {"HSE06": -684.104}, "of_which_Kumagai_Oba_correction_eV": 0.641}], "search": {"charges_tried": [-2, -1, 0, 1, 2, 3, 4], "r2SCAN_relaxations_in_the_small_cell": 367, "r2SCAN_relaxations_in_the_main_cell": 35, "HSE06_relaxations": 14}, "host_crystal": {"lattice": "relaxed in r²SCAN", "primitive_cell_Å": ["3.1066 0.0000 0.0000", "-1.5533 2.6904 0.0000", "0.0000 0.0000 4.9785"], "atoms_Å": ["Al 0.0000 1.7936 0.0010", "Al 1.5533 0.8968 2.4902", "N 0.0000 1.7936 1.9008", "N 1.5533 0.8968 4.3900"], "static_permittivity_in_r2SCAN_xx_yy_zz": [7.7, 7.7, 9.1], "supercells": {"small": {"atoms": 72, "nearest_image_Å": 9.6}, "main": {"atoms": 160, "nearest_image_Å": 12.4, "matrix": [[-4, 0, 0], [1, -2, 2], [2, 5, 0]], "k_point": [0.188, 0.145, 0.25]}, "large": {"atoms": 320, "nearest_image_Å": 15.9}}}, "run_times": ["search of many r²SCAN relaxations, four at a time, in the small cell, 11 runs (72 atoms): 351 to 686 s each on 16 vCPUs (AMD EPYC, Intel Xeon).", "r²SCAN relaxation, in the main cell, 39 runs: 26 to 130 s each on 8 vCPUs (AMD EPYC, Intel Xeon).", "HSE06 band edges, in the primitive cell (4 atoms): 8 s on 32 vCPUs (AMD EPYC).", "r²SCAN band edges, in the primitive cell, 2 runs (4 atoms): 6 to 10 s each on 32 vCPUs (AMD EPYC).", "HSE06 relaxation, in the main cell, 15 runs: 5 to 10 s each on one H100.", "r²SCAN relaxation, in the large cell: 29 s on 32 vCPUs (AMD EPYC).", "r²SCAN relaxation, in the large cell, 4 runs: 4 to 8 s each on one H100.", "PBE0 relaxation, in the main cell, 5 runs: 4 to 7 s each on one H100.", "PBE0 band edges, in the primitive cell (4 atoms): 9 s on 32 vCPUs (AMD EPYC)."]}